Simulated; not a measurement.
{"formula": "Ni14AlSi", "space_group": "P4/mmm", "property": "relaxed structure and formation energy", "method": {"name": "r²SCAN", "program": "dft", "known_error": "On magnetic metals in our tests, it missed measured formation enthalpies by 0.08 eV per atom and volumes by 2% on average. Its competing phases and elements may have used any of our builds. Put on one zero, their energies agreed within 0.13 meV per atom in nine of ten, but about one magnetic run in fifty ended in another state."}, "notes": ["A learned potential took the relaxation's first steps, and DFT finished it. No distortion of lower symmetry was looked for, except any that an order of spins or orbitals brings, so the crystal may be unstable against one.", "The hull is built from a list of measured and predicted phases of these elements, in the same method. Most of those were relaxed by a learned potential and then loosely by DFT, which in a few left the potential's cell as it was.", "In our tests the cohesive energies of 22 transition metals missed by 0.4 eV per atom on average, and a compound carries its elements' errors in proportion.", "The states at the Fermi level are averaged over about 0.1 eV.", "A label such as Ni1 counts that element's sites, in the structure's order.", "The formation energy is relative to ferromagnetic fcc Ni, fcc Al and diamond Si.", "Our list of phases has no other structure of this formula, so none was compared.", "r²SCAN can give a metal moments that are too large, or that the real one lacks, and can choose the wrong order."], "values": {"formation_energy_eV_per_atom": -0.184, "energy_above_hull_meV_per_atom": 32, "cohesive_energy_eV_per_atom": 4.77, "band_gap_eV": 0.0, "states_at_fermi_level_per_eV_per_atom": 1.17, "unenhanced_sommerfeld_coefficient_mJ_per_K2_per_mol_of_atoms": 2.75, "density_g_per_cm3": 8.56, "volume_Å3_per_atom": 10.63, "magnetic_order": "ferromagnetic", "kind_of_order_is_decided_in_this_method": true, "net_moment_μB_per_formula_unit": 7.87, "dimensions_of_bonding": 3, "is_polar": false, "nearest_neighbours_Å": {"Ni–Ni": 2.45, "Ni–Si": 2.46, "Ni–Al": 2.47}, "neighbours": {"Ni1, Ni2 and Ni4": "12 Ni at 2.45 to 2.47 Å [cuboctahedron]", "Ni3": "8 Ni at 2.47 Å, 2 Al at 2.47 Å and 2 Si at 2.47 Å [cuboctahedron]", "Ni5": "10 Ni at 2.45 to 2.50 Å, 1 Si at 2.46 Å and 1 Al at 2.48 Å [cuboctahedron]", "Al": "12 Ni (4 at 2.47 and 8 at 2.48 Å) [cuboctahedron]", "Si": "12 Ni (8 at 2.46 and 4 at 2.47 Å) [cuboctahedron]"}, "shortest_distances_of_other_pairs_Å": {"Al–Si": 3.5}, "lowest_mixture_of_other_formulas": [{"formula": "Ni6AlSi", "space_group": "P4/mmm", "share_of_atoms": 0.5, "formation_energy_eV_per_atom": -0.431, "structure_is_from": "the Materials Project"}, {"formula": "Ni", "share_of_atoms": 0.5}], "energy_above_that_mixture_meV_per_atom": 32}, "structure": {"cell": {"a": 4.945, "c": 6.954}, "sites": [["Ni", "1a", 0, 0, 0], ["Ni", "1c", 0.5, 0.5, 0], ["Ni", "2e", 0, 0.5, 0.5], ["Ni", "2f", 0, 0.5, 0], ["Ni", "8r", 0.2524, 0.2524, 0.2487], ["Al", "1b", 0, 0, 0.5], ["Si", "1d", 0.5, 0.5, 0.5]], "relaxed_in": "r²SCAN", "before_relaxation": {"source": "a calculated one from the Alexandria database", "space_group": "P4/mmm", "cell": {"a": 5.012, "c": 6.971}, "sites": [["Ni", "1a", 0, 0, 0], ["Ni", "1c", 0.5, 0.5, 0], ["Ni", "2e", 0, 0.5, 0.5], ["Ni", "2f", 0, 0.5, 0], ["Ni", "8r", 0.2526, 0.2526, 0.25], ["Al", "1b", 0, 0, 0.5], ["Si", "1d", 0.5, 0.5, 0.5]]}}, "notes_on_the_results": {"notes": ["The relaxed crystal is itself among the listed phases, one from Alexandria."]}, "run_times": {"relaxation_and_ground_state": ["The learned potential PET-OMat, first guess at the structure, which DFT may not use (16 atoms): 10 s on 4 vCPUs (Intel Xeon).", "r²SCAN single point, 14 runs (16 atoms): from 10 s (245 k-points, light settings) to 74 s (1,280 k-points) on 4 vCPUs, summing to 7.5 min.", "r²SCAN single point, 2 runs (16 atoms, spin-polarised): 11 s (245 k-points, light settings) and 35 s (1,280 k-points) on 16 vCPUs (AMD EPYC).", "r²SCAN relaxation (16 atoms, 216 k-points, spin-polarised, 5 steps): 38 s on 4 vCPUs (AMD EPYC 9R45).", "r²SCAN relaxation (16 atoms, 216 k-points, 7 steps): 8 s on 16 vCPUs (AMD EPYC 9R45).", "r²SCAN single point with band energies (16 atoms, 1,280 k-points, bands at 144 k-points, spin-polarised): 1.9 min on 4 vCPUs (Intel Xeon 6975P-C).", "Together these used 55 vCPU-minutes."]}}